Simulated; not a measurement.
{"compound": "Cu(C5H2F7N2)2", "formula": "C10H4CuF14N4", "g_per_mol": 509.7, "ligands_with_charges_guessed_from_their_bond_lengths": {"C5H2F7N2": "N=C(C(F)=C([NH-])C(F)(F)F)C(F)(F)F, bound by 2 N"}, "crystal": "The start is a measured structure (at 300 K, Victor N. Khrustalev et al., 2012, doi:10.1021/ic300814w; COD 4330575). As it's used here, it's in P2_1/c and is made of molecules, with 4 C10H4CuF14N4 in a primitive cell.", "method": "Plane-wave PAW DFT in VASP 6.6.1, at 520 eV, without spin–orbit coupling. rev-vdW-DF2 relaxed the crystal, with its cell and in its starting symmetry unless a mode at Γ proved clearly unstable, and the free molecule. r²SCAN-D4, r²SCAN+rVV10 and, in all but the dearest crystals, PBE0-D4 are single points on those structures. The compound is taken to stay this crystal and to evaporate whole: melting, other crystal forms, the loss of a ligand and decomposition weren't calculated, so a value doesn't show that it can be sublimed. Each molecule is in a cube that keeps it over 9 Å from its images, with a dipole correction. The crystal's k-mesh is 2×2×2 for its energies, in a primitive cell of 10.9×12.0×12.9 Å, and repeats over at least 10.5 Å for its relaxation. This crystal has no PBE0-D4, as it would probably have taken over 10 hours on the one machine of 32 CPUs that a run has. No larger or smaller molecule was tried in the vapour. Every method shares rev-vdW-DF2's harmonic vibrations. The crystal has no thermal expansion or disorder, which overstates the entropy of sublimation and the pressure. The gas is ideal, with one conformer and any mirror image. Above its melting point the real pressure is the liquid's, which is lower. The vibrations come from finite differences, of 0.007 Å in the gas and 0.007 Å in the crystal, in a cell of 132 atoms at one k-point, with Phonopy and no dipole–dipole correction. Imaginary modes count as real, and none as under 8 cm⁻¹. By our own approximation, each group that can turn has a weak further spring, so that its entropy tends to a free rotor's and doesn't grow without limit.", "known_errors": ["In a check against measurements, rev-vdW-DF2 met our marks for enthalpies and temperatures, but missed our mark for changes between like compounds. They're mostly halides, carbonyls, cyclopentadienyls and β-diketonates, with no amide or alkoxide. Some vibrations, single points and gases' shapes were redone after its first scores.", "On 69 measured crystals the enthalpy's mean error was 13% in rev-vdW-DF2, 13% in r²SCAN-D4, 19% in r²SCAN+rVV10 and 11% in PBE0-D4, with biases of +8%, +3%, +17% and +3%. Part of that is the measurements', as two of one compound differ by 13% on average, in the 39 that have several. In rev-vdW-DF2 the change between 92 like pairs was off by 14 kJ/mol (81% of its mean size), with the right sign in 40 of the 53 changes of 10 kJ/mol or more.", "On 29, the kelvins at which a measured pressure is reached were off by 8%, 12%, 8% and 12%, in that order of methods, and the pressures by a mean 1.0, 1.6, 1.0 and 1.7 powers of ten. For the 16 metal-organics, hypothetical packings included, log10 of the calculated pressure over the measured one averaged +1.2, +1.9, +0.1 and +2.4, and 9 M(acac)3's entropies of sublimation were 12 to 20% too high, which r²SCAN+rVV10's high enthalpies offset.", "Hypothetical packings were off by 24% in 25 enthalpies and 15% in 6 temperatures, in rev-vdW-DF2. The worst temperature, ZrBr4's, was off by -44%.", "A second DFT program, our DFT code, repeated 44 early crystals' static energies on the same structures. It differed by a mean 1.5% in r²SCAN+rVV10, but was always lower in rev-vdW-DF2: by 4 to 7% for compounds with carbon, and by up to 18% for halides.", "In small crystals, 680 eV (six tested) or finer grids (five) moved the static energies by 0.6% at most. Another 3 Å on the least vacuum and the mesh's least repeat (eleven) moved them by up to 0.3%, or 2% in SbI3. A larger cell for the vibrations moved six crystals' entropies by up to 1.6%, and their lowest optical modes by up to 7%, but in 39 whose first cell had forces of over 0.04 eV/Å it moved the entropy by up to 6%, and in 17 of those a low mode by 10 to 58%. ", "For a random 30 early molecules of over 35 atoms, a longer search of the gas's shapes, from another seed, gained at most 0.6 kJ/mol (0.3% of the static energy). "], "spin": {"net_unpaired_electrons": "1", "about": "The lowest that was found in r²SCAN, for the molecule in its starting shape. It's held in both phases, with the crystal's molecules parallel.", "others_in_kJ_per_mol_above_it": {"3": 194}}, "sublimation": [{"change": "Cu(C5H2F7N2)2, crystal → Cu(C5H2F7N2)2, gas", "static_energy_kJ_per_mol": {"rev-vdW-DF2": 116.7, "r²SCAN-D4": 122.8, "r²SCAN+rVV10": 146.2, "range": "29.5 kJ/mol, 23% of their mean size"}, "enthalpy_at_298_K_kJ_per_mol": {"rev-vdW-DF2": 112.2, "r²SCAN-D4": 118.4, "r²SCAN+rVV10": 141.7, "range": "29.5 kJ/mol, 24% of their mean size"}, "entropy_at_298_K_and_1_bar_J_per_mol_K": 237, "zero_point_change_kJ_per_mol": -2.6}], "vapour_pressure_over_the_crystal": {"°C": [25, 50, 100, 150], "log10_Pa": {"r²SCAN-D4": [-3.3, 0.8, 2.7], "r²SCAN+rVV10": [-7.4, -5.5, -2.5, -0.1]}, "K_at_which_it_is_133_Pa_(1_Torr)": {"rev-vdW-DF2": 384, "r²SCAN-D4": 406, "r²SCAN+rVV10": 487, "range": "103 K, 24% of their mean size"}}, "parts_of_the_first_static_energy_kJ_per_mol": {"parting_the_rigid_molecules_in_rev-vdW-DF2": 126.7, "their_relaxing_in_the_gas_in_rev-vdW-DF2": -9.9, "the_D4_term_of_r²SCAN-D4": 70.3}, "in_rev-vdW-DF2": {"mean_bonds_Å": {"measured": {"Cu–N": 1.938}, "relaxed_crystal": {"Cu–N": 1.948}, "gas": {"Cu–N": 1.942}}, "crystal": {"density_g_per_cm3": 2.182, "short_contacts_between_molecules_Å": {"F···H": 2.23, "F···C": 3.0, "F···F": 2.78, "Cu···F": 3.29}, "lowest_optical_modes_at_Γ_cm-1": "7i 18 24 26 27 27 32 33 34 35 36 37", "space_group": "P2_1/c", "hall_symbol": "-P 2ybc", "cell_Å_and_degrees": [10.888, 12.872, 12.727, 90.0, 119.565, 90.0], "fractional_sites": "Cu 0.7140 0.9504 0.4637; F 0.4917 0.7910 0.6576; F 0.9410 0.1041 0.2703; F 0.4121 0.6725 0.3337; F 0.2943 0.7267 0.4217; F 0.4800 0.6259 0.5198; F 0.5913 0.9827 0.8043; F 0.7231 0.8417 0.8604; F 0.8156 0.9915 0.8563; F 0.7977 0.8084 0.1746; F 0.9904 0.8999 0.2341; F 0.7863 0.9601 0.0920; F 0.0515 0.2376 0.4460; F 0.8320 0.2928 0.3507; F 0.9405 0.2661 0.5468; N 0.5690 0.8438 0.4177; N 0.7295 0.9648 0.6223; N 0.7599 0.9054 0.3411; N 0.8051 0.0836 0.4775; C 0.5558 0.8395 0.6004; C 0.8778 0.0591 0.3295; C 0.5214 0.8026 0.4856; C 0.6600 0.9136 0.6662; C 0.8256 0.9582 0.2947; C 0.8673 0.1175 0.4175; C 0.4269 0.7063 0.4404; C 0.6973 0.9328 0.7973; C 0.8494 0.9071 0.1977; C 0.9244 0.2287 0.4404; H 0.5385 0.8032 0.3394; H 0.8071 0.0118 0.6848; H 0.7293 0.8328 0.3046; H 0.8096 0.1360 0.5399"}, "gas": {"Cu(C5H2F7N2)2": {"search": "The learned potential OrbMol-v2 relaxed 16 shaken starts, with any groups turned, and no other isomer tried. DFT relaxed the shape that it has in the crystal's start, and the potential's lowest. They ended within 0.3 kJ/mol.", "ligand_atoms_at_bonding_distance": "Cu has 4 N", "dipole_D": 0.0, "symmetry_within_0.3_Å": {"symmetry_number": 4, "is_chiral": true}, "lowest_modes_cm-1": "17 20 29 41 42 47 47 64 71 93 107 115", "structure_Å": "Cu 0.000 0.000 0.000; F -3.722 1.202 -2.566; F 3.722 -1.202 2.566; F -1.933 -2.384 -3.390; F -2.616 -0.572 -4.418; F -3.916 -1.562 -2.945; F -2.974 3.788 -1.806; F -4.318 2.812 -0.364; F -2.499 3.815 0.334; F 1.194 -4.193 1.380; F 2.166 -3.435 3.194; F 3.327 -3.686 1.342; F 3.563 1.460 3.409; F 4.768 1.195 1.588; F 3.237 2.762 1.675; N -0.944 -0.825 -1.483; N -1.208 1.520 -0.001; N 0.663 -1.678 0.718; N 1.489 0.983 0.766; C -2.632 0.850 -1.815; C 2.632 -0.850 1.815; C -2.015 -0.372 -2.109; C -2.225 1.742 -0.815; C 1.763 -1.875 1.422; C 2.477 0.506 1.501; C -2.632 -1.219 -3.225; C -3.017 3.044 -0.671; C 2.125 -3.302 1.844; C 3.525 1.477 2.052; H -0.655 -1.748 -1.814; H -1.043 2.297 0.643; H 0.173 -2.549 0.502; H 1.526 2.000 0.670"}}}, "run_times": ["r²SCAN single point on a molecule, to choose its spin, in VASP, 2 runs (33 atoms): 137 to 412 s each on 16 vCPUs (AMD EPYC).", "rev-vdW-DF2 relaxation of a crystal and its cell in VASP (132 atoms): 2,734 s on 16 vCPUs (AMD EPYC).", "rev-vdW-DF2 force constants of a crystal by finite differences in VASP, 6 runs (132 atoms): 5,296 to 7,592 s each on 16 vCPUs (AMD EPYC, Intel Xeon).", "phonons and free energies from the force constants, in Phonopy (132 atoms): 4 s on 4 vCPUs (AMD EPYC).", "single points on a crystal, up to r²SCAN+rVV10, in VASP (132 atoms): 3,744 s on 16 vCPUs (AMD EPYC).", "rev-vdW-DF2 single point on a molecule in its crystal's shape, in VASP (33 atoms): 536 s on 16 vCPUs (AMD EPYC).", "a search of a molecule's shapes, with the learned potential OrbMol-v2 (33 atoms): 37 s on 8 vCPUs (AMD EPYC).", "rev-vdW-DF2 relaxation of a molecule in VASP, 2 runs (33 atoms): 2,638 to 3,189 s each on 16 vCPUs (AMD EPYC).", "rev-vdW-DF2 force constants of a molecule by finite differences in VASP, 2 runs (33 atoms): 2,779 to 3,967 s each on 16 vCPUs (AMD EPYC, Intel Xeon).", "single points on a molecule, up to r²SCAN+rVV10, in VASP (33 atoms): 2,095 s on 16 vCPUs (AMD EPYC).", "single points on a molecule, up to PBE0, in VASP (33 atoms): 1,724 s on 16 vCPUs (AMD EPYC)."]}